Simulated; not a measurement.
{"formula": "Mn4InGeC2", "space_group": "P-6m2", "property": "magnetic moments under pressure", "method": {"name": "r²SCAN, from cells of slightly less and more volume with the shape and atoms relaxed, at 0 K", "program": "dft", "known_error": "In our tests of r²SCAN on three strongly magnetic metals, the net moment's fall with pressure was within 12% of the measured one in two of them, but three times too small in YFe₂, and in 29 crystals whose d ln m/d ln V was 1 or more, another meta-GGA found no magnetic order in half, and typically differed by a factor of two in the rest."}, "notes": ["r²SCAN can give V, Cr or Mn moments that are too large, or that the real metal lacks, and may then make it far too soft. In one test, on ten metals in which a third or more of the atoms were of those elements and had at least 1 μB, three bulk moduli were 24 to 43% below the measured ones, and the rest within 18%.", "The remaining notes are on the crystal's structure and ground state.", "r²SCAN can give a metal moments that are too large, or that the real one lacks, and can choose the wrong order."], "caution": "The crystal's structure or ground state is in some doubt; see the notes after the results.", "structure": {"cell": {"a": 3.014, "c": 12.339}, "sites": [["Mn", "2g", 0, 0, 0.3497], ["Mn", "2h", "1/3", "2/3", 0.1853], ["In", "1a", 0, 0, 0], ["Ge", "1d", "1/3", "2/3", 0.5], ["C", "2i", "2/3", "1/3", 0.2619]], "relaxed_in": "r²SCAN", "starting_structure": "a calculated one from the Open Quantum Materials Database"}, "values": {"log_moment_slope_with_log_volume": 1.3, "hydrostatic_bulk_modulus_GPa": 138}, "ground_state": {"method": "r²SCAN", "program": "dft", "energy_above_hull_meV_per_atom": 64, "magnetic_order": "antiferromagnetic", "kind_of_order_is_decided_in_this_method": false}, "notes_on_the_results": {"notes": ["With 2% less and more volume (steps of 0.02 in ln V), and the shape and atoms relaxed, in the same magnetic order, the pressure changes by +2.92 and −2.59 GPa, which is a bulk modulus of 138 GPa. Each 1% of volume changes a by 0.34% and c by 0.32%.", "The integral of the spin density's size, which is 1.39 μB per atom, changes by −2.56% when squeezed and by +2.64% when stretched, so d ln m/d ln V is 1.30.", "The remaining notes are on the crystal's structure and ground state.", "The magnetic order is undecided, since the lowest states are too close to rank with confidence."]}, "run_times": {"this_property": ["r²SCAN relaxation in a fixed cell, 5 runs (8 atoms, 1,024 k-points, spin-polarised): from 13 s (3 steps) to 57 s (4 steps) on 16 vCPUs, summing to 2.8 min."]}}